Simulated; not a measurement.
{"formula": "VMnSi4", "space_group": "C2/m", "property": "Bader charges", "method": {"name": "r²SCAN, with Bader's analysis of the density", "program": "our DFT code", "known_error": "In our tests on over 100 crystals, our DFT code's and VASP's mean charges of an element differed by 0.01 e in the median, and by about 0.3 e at most, in perchlorates, where our DFT code's match a calculation with all the electrons."}, "notes": ["Sites are numbered by element in the order of the structure's list, and are given only where an element's atoms differ by 0.05 e or more.", "A Bader charge is not an oxidation state: in a salt it's usually smaller, and in an alloy it also counts how the atoms share the space.", "Our own script averages the atoms' charges, and gives any maximum of the density on a bond between two like atoms of a non-metal or metalloid to those atoms.", "Electrons between the atoms, as in an electride, count as an atom's unless the density has a maximum there.", "The remaining notes are on the crystal's structure and ground state.", "r²SCAN can give a metal moments that are too large, or that the real one lacks, and can choose the wrong order."], "structure": {"cell": {"a": 8.112, "b": 3.128, "c": 6.086, "beta": 112.01}, "sites": [["V", "2a", 0, 0, 0], ["Mn", "2c", 0, 0, 0.5], ["Si", "4i", 0.3349, 0, 0.1721], ["Si", "4i", 0.3381, 0, 0.6649]], "relaxed_in": "r²SCAN", "starting_structure": "a calculated one from the Alexandria database"}, "values": {"mean_charges_e": {"V": 0.83, "Mn": 0.06, "Si": -0.22}, "charges_of_unlike_sites_e": {"Si1": -0.26, "Si2": -0.19}, "mean_basin_volumes_Å3": {"V": 9.4, "Mn": 10.8, "Si": 12.9}}, "ground_state": {"method": "r²SCAN", "program": "our DFT code", "energy_above_hull_meV_per_atom": 39, "magnetic_order": "ferromagnetic"}, "run_times": {"this_property": ["Our DFT code, r²SCAN single point with Bader charges (6 atoms, 1,440 k-points, spin-polarised): 33 s on 16 vCPUs (AMD EPYC)."]}}